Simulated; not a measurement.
{"formula": "Sr4Se3S", "space_group": "R-3m", "property": "Bader charges", "method": {"name": "r²SCAN+rVV10, with Bader's analysis of the density", "program": "our DFT code", "known_error": "In our tests on over 100 crystals, our DFT code's and VASP's mean charges of an element differed by 0.01 e in the median, and by about 0.3 e at most, in perchlorates, where our DFT code's match a calculation with all the electrons."}, "notes": ["A Bader charge is not an oxidation state: in a salt it's usually smaller, and in an alloy it also counts how the atoms share the space.", "Our own script averages the atoms' charges, and gives any maximum of the density on a bond between two like atoms of a non-metal or metalloid to those atoms.", "The remaining notes are on the crystal's structure and ground state.", "The gap in r²SCAN+rVV10 is typically 20 to 30% too narrow, by our tests."], "structure": {"cell": {"a": 4.373, "c": 42.869}, "sites": [["Sr", "6c", 0, 0, 0.127], ["Sr", "6c", 0, 0, 0.3757], ["Se", "3a", 0, 0, 0], ["Se", "6c", 0, 0, 0.2486], ["S", "3b", 0, 0, 0.5]], "relaxed_in": "r²SCAN+rVV10", "starting_structure": "a calculated one from the Materials Project"}, "values": {"mean_charges_e": {"Sr": 1.51, "Se": -1.5, "S": -1.53}, "mean_basin_volumes_Å3": {"Sr": 19.3, "Se": 40.7, "S": 37.0}}, "ground_state": {"method": "r²SCAN+rVV10", "program": "our DFT code", "energy_above_hull_meV_per_atom": 4, "magnetic_order": "none"}, "run_times": {"this_property": ["Our DFT code, r²SCAN+rVV10 single point with Bader charges (8 atoms, 196 k-points): 21 s on 4 vCPUs (AMD EPYC)."]}}